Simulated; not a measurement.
{"material": "amorphous SiO₂/largely crystalline HfO₂ with an oxide layer of 75% Mo and 25% Ba", "family": "dipole layers between amorphous silica and largely crystalline hafnia", "design": {"dopant": "Mo", "codopant": "Ba", "share": 25}, "added_cations_1e14_per_cm2": {"Ba": 1.81, "Mo": 5.44}, "method": "Learned potentials made this structure. NEP89 quenched the two films, and PET-MAD relaxed them, and then, with every mass set to 25 u, melted the middle of the stack at 5000 K, held it at 3200 K for 4.5 ps, cooled it to 1400 K in 9 ps and then to 100 K, and relaxed it. r²SCAN at 500 eV (PAW, Γ point, dipole correction) then relaxed it for up to 12 steps, towards 0.12 eV/Å. Atoms tagged 0 stayed where the potentials put them, and those tagged 2 moved as one body. The undoped stacks' and crystalline oxides' values were calculated beforehand in the DFT code, with the same PAW files. A threshold shift is the vacuum step of a blank, which is the same stack with a layer of HfO₂, less this stack's.", "check_against_measurements": "This method missed its check: for six elements, differences between mean shifts were 0.32 V off, where 0.25 was allowed and predicting no change gives 0.44. That supports a large change's direction, and not its size. The other quantities are unchecked. No measured shift was compared for Ba. No measured shift was compared for Mo.", "limits": "There is no silicon channel, gate metal or fixed charge, and the layer was put at the interface by hand. The potentials have no explicit long-range electrostatics. PET-MAD's energies favour large dipoles more than r²SCAN's do, so it probably exaggerates differences between layers. The slab's free faces can set its gap. The melt's height is fixed by an assumed volume for each oxide, which the added thickness mostly repeats.", "note": "This is one small glass. Its step scatters from glass to glass by 0.6 to 1.2 V, depending on the layer, so only the mean of many is a prediction. A state's shares are as the DFT code divides it among the atoms, and another division would give other shares.", "zero_of_the_shifts": "The blank only adds HfO₂ to HfO₂, which should shift nothing, yet its vacuum step lies 0.26 ± 0.05 V from that of the stack with no layer, for an unknown cause. So the zero of these shifts is unsure by about that much, and those from the blank were mostly more negative than the measured ones.", "threshold_shift_of_all_cells_V": {"mean": -0.727, "standard_error": 0.089, "cells": 125, "mean_from_the_stack_with_no_layer": -0.458}, "r2SCAN": {"vacuum_step_hafnia_less_silica_eV": -1.344, "slab_gap_eV": 1.141, "highest_filled_state_shares": {"O": 0.93, "Si": 0.05, "Hf": 0.0, "Mo": 0.0, "Ba": 0.02}, "lowest_empty_state_shares": {"O": 0.34, "Si": 0.0, "Hf": 0.04, "Mo": 0.62, "Ba": 0.0}, "threshold_shift_V": -0.021, "largest_force_left_eV_per_angstrom": 0.089, "dopants": {"Ba": {"effective_coordination_number": 4.53, "oxygen_bond_angstrom": 2.632, "share_of_its_oxygens_on_Si": 0.3, "share_of_its_oxygens_on_Hf": 0.3}, "Mo": {"effective_coordination_number": 4.37, "oxygen_bond_angstrom": 1.821, "share_of_its_oxygens_on_Si": 0.12, "share_of_its_oxygens_on_Hf": 0.58}}, "Si_O_Si_bridges": 45, "oxygens_on_one_Si": 6, "O_O_bonds": 0}, "structure_from_the_learned_potentials": {"cell_angstrom": [10.5, 10.5, 31.0], "elements": "O O O O O Si Si O Si Si Si Si O O O O O O Si O O O Si O Si Si O Si Si O O O O O O Si O O O O Si O O O O Si Si Si O O O Si Si Si O O O O O O O Si O O O Si O O Si Si O O Hf O O O Hf Hf O O O O Hf O O Hf O O Hf O Hf O O O Hf O O O O O Hf Hf O O O O O O O Hf O O O O O O O Hf Hf Hf Hf O O O O O Hf O O Hf Hf O O Hf Hf O O Hf Hf O Hf Hf O O O O Mo Mo O Mo O O O Ba O O O O O O O O O O O O Mo O Mo Mo O Ba", "tags": "0001110111010010110000111011001110100011000101001010110000100111100011111221121121211121112222111222211222222112111211222111222222121121121112211111111111111111111111111111", "positions_angstrom": [[0.65, 7.372, 8.896], [7.923, 1.244, 9.125], [8.606, 9.774, 6.112], [0.314, 5.674, 16.882], [1.482, 2.319, 16.539], [7.654, 6.935, 10.295], [7.054, 9.508, 6.554], [6.292, 7.436, 11.048], [8.736, 2.605, 9.35], [5.219, 6.436, 11.767], [3.577, 5.791, 7.487], [2.319, 0.505, 12.869], [9.646, 9.429, 8.419], [1.666, 3.479, 5.56], [8.879, 7.957, 10.363], [0.365, 2.667, 7.658], [10.3, 4.736, 12.232], [1.986, 4.424, 13.803], [6.63, 6.561, 7.29], [2.725, 1.775, 7.181], [2.504, 6.864, 6.888], [7.392, 6.573, 8.734], [1.188, 0.914, 15.951], [10.077, 1.837, 9.947], [6.255, 3.919, 13.087], [6.426, 0.661, 8.862], [5.493, 0.865, 10.224], [8.784, 4.457, 11.858], [10.016, 9.482, 6.851], [9.395, 3.806, 5.787], [8.421, 3.447, 10.658], [8.092, 5.78, 11.288], [3.725, 1.172, 12.277], [0.58, 0.2, 6.668], [5.742, 3.298, 14.509], [1.262, 1.297, 7.671], [8.175, 3.65, 8.1], [7.003, 2.709, 5.861], [5.667, 2.937, 11.942], [4.662, 5.397, 10.694], [0.353, 3.848, 6.511], [1.536, 0.612, 9.1], [5.041, 6.431, 7.578], [3.759, 2.998, 10.187], [3.737, 4.37, 6.741], [2.77, 7.838, 13.161], [5.783, 1.675, 6.17], [3.136, 2.977, 6.176], [7.874, 3.928, 13.103], [4.432, 2.27, 5.443], [1.05, 8.039, 15.707], [7.929, 3.869, 6.514], [3.329, 4.592, 10.242], [0.587, 0.671, 10.416], [6.676, 9.743, 8.127], [6.801, 7.912, 6.385], [5.627, 1.62, 7.804], [6.175, 0.134, 5.728], [4.16, 7.456, 12.399], [0.434, 5.36, 7.128], [0.163, 8.031, 6.435], [10.182, 8.508, 9.617], [0.268, 9.583, 10.67], [5.786, 5.495, 12.988], [1.224, 1.101, 11.828], [0.928, 6.899, 7.341], [2.892, 5.455, 8.918], [7.207, 5.324, 6.403], [4.631, 1.957, 11.142], [1.347, 5.162, 12.59], [2.08, 4.764, 11.192], [2.868, 7.58, 17.827], [8.963, 9.663, 17.373], [1.53, 0.204, 23.544], [10.275, 8.309, 25.554], [4.984, 3.115, 20.408], [3.253, 7.821, 20.168], [3.278, 1.621, 24.028], [1.502, 6.624, 19.931], [8.886, 1.521, 19.898], [6.779, 0.251, 25.499], [1.357, 1.543, 20.101], [10.276, 6.869, 24.031], [4.983, 9.054, 19.557], [8.532, 6.726, 19.991], [10.322, 7.96, 19.988], [5.026, 7.984, 23.741], [6.409, 0.42, 14.452], [1.647, 10.436, 21.411], [10.214, 0.284, 16.307], [5.027, 9.457, 25.129], [8.538, 5.455, 23.545], [3.277, 0.252, 25.5], [8.524, 7.981, 23.743], [5.046, 0.152, 21.275], [10.228, 9.441, 21.476], [10.149, 8.164, 18.019], [6.773, 8.31, 25.557], [5.026, 2.735, 23.737], [6.778, 5.5, 25.5], [5.027, 4.207, 25.128], [1.474, 5.332, 21.438], [3.432, 9.305, 21.588], [10.28, 5.5, 25.504], [3.277, 5.502, 25.502], [3.278, 8.311, 25.555], [8.538, 0.204, 23.545], [1.529, 5.454, 23.545], [10.279, 0.249, 25.502], [5.288, 10.477, 18.016], [3.196, 6.561, 21.882], [8.527, 2.732, 23.742], [10.249, 1.428, 21.934], [8.88, 3.901, 19.964], [9.782, 6.356, 14.412], [1.526, 7.982, 23.744], [7.802, 2.202, 16.163], [6.742, 7.815, 20.17], [3.275, 6.872, 24.03], [6.774, 6.871, 24.031], [1.527, 9.457, 25.13], [1.634, 9.115, 19.872], [6.814, 6.627, 21.888], [8.204, 5.717, 16.496], [5.032, 0.208, 23.544], [10.279, 3.06, 25.552], [8.527, 9.456, 25.13], [6.775, 3.061, 25.553], [1.53, 2.732, 23.74], [1.529, 4.206, 25.129], [8.443, 10.498, 21.31], [3.279, 3.06, 25.554], [3.299, 1.341, 21.897], [4.981, 5.027, 21.462], [6.776, 1.622, 24.029], [10.284, 6.595, 21.869], [6.702, 9.359, 21.539], [8.53, 4.206, 25.129], [7.01, 2.723, 20.042], [1.104, 3.853, 19.868], [8.532, 5.377, 21.465], [10.278, 1.619, 24.028], [5.028, 5.457, 23.543], [3.09, 4.047, 21.388], [7.006, 10.15, 17.171], [1.587, 6.828, 12.745], [6.74, 5.613, 17.434], [10.287, 2.765, 20.576], [4.484, 9.205, 16.539], [2.722, 8.569, 16.406], [3.262, 3.44, 18.501], [6.649, 7.266, 18.129], [5.037, 1.62, 16.793], [6.255, 8.239, 14.925], [6.863, 1.44, 21.871], [2.125, 10.223, 16.796], [4.979, 6.459, 20.059], [6.677, 4.138, 18.5], [1.809, 0.774, 14.393], [3.801, 0.964, 19.474], [6.869, 4.156, 21.512], [6.262, 0.887, 19.563], [8.416, 9.28, 19.59], [5.419, 5.6, 16.311], [10.282, 3.977, 21.97], [3.328, 7.77, 14.737], [10.022, 6.919, 15.986], [8.624, 8.323, 15.956], [3.139, 2.616, 19.958], [6.301, 1.809, 15.494], [2.465, 9.38, 12.788], [2.594, 4.458, 16.107]]}, "structure_after_r2SCAN": {"cell_angstrom": [10.5, 10.5, 31.0], "elements": "O O O O O Si Si O Si Si Si Si O O O O O O Si O O O Si O Si Si O Si Si O O O O O O Si O O O O Si O O O O Si Si Si O O O Si Si Si O O O O O O O Si O O O Si O O Si Si O O Hf O O O Hf Hf O O O O Hf O O Hf O O Hf O Hf O O O Hf O O O O O Hf Hf O O O O O O O Hf O O O O O O O Hf Hf Hf Hf O O O O O Hf O O Hf Hf O O Hf Hf O O Hf Hf O Hf Hf O O O O Mo Mo O Mo O O O Ba O O O O O O O O O O O O Mo O Mo Mo O Ba", "tags": "0001110111010010110000111011001110100011000101001010110000100111100011111221121121211121112222111222211222222112111211222111222222121121121112211111111111111111111111111111", "positions_angstrom": [[0.65, 7.372, 8.896], [7.923, 1.244, 9.125], [8.606, 9.774, 6.112], [0.296, 5.734, 16.806], [1.659, 2.345, 16.549], [7.672, 6.974, 10.272], [7.054, 9.508, 6.554], [6.33, 7.512, 11.028], [8.736, 2.606, 9.339], [5.246, 6.463, 11.654], [3.577, 5.791, 7.487], [2.381, 0.557, 12.812], [9.646, 9.429, 8.419], [1.666, 3.479, 5.56], [8.904, 7.977, 10.37], [0.365, 2.667, 7.658], [10.361, 4.81, 12.068], [1.862, 4.499, 13.857], [6.63, 6.561, 7.29], [2.725, 1.775, 7.181], [2.504, 6.864, 6.888], [7.392, 6.573, 8.734], [1.319, 0.981, 15.892], [10.076, 1.841, 9.945], [6.303, 3.992, 13.03], [6.426, 0.661, 8.862], [5.518, 0.873, 10.228], [8.828, 4.5, 11.8], [10.016, 9.482, 6.851], [9.395, 3.806, 5.787], [8.439, 3.462, 10.64], [8.084, 5.799, 11.246], [3.78, 1.231, 12.251], [0.58, 0.2, 6.668], [5.816, 3.4, 14.466], [1.262, 1.297, 7.671], [8.175, 3.65, 8.1], [7.003, 2.709, 5.861], [5.721, 2.987, 11.902], [4.802, 5.405, 10.545], [0.353, 3.848, 6.511], [1.536, 0.612, 9.1], [5.041, 6.431, 7.578], [3.808, 3.016, 10.15], [3.737, 4.37, 6.741], [2.814, 7.893, 13.043], [5.783, 1.675, 6.17], [3.136, 2.977, 6.176], [7.926, 4.005, 13.066], [4.432, 2.27, 5.443], [1.222, 8.036, 15.571], [7.929, 3.869, 6.514], [3.415, 4.615, 10.223], [0.594, 0.687, 10.414], [6.676, 9.743, 8.127], [6.801, 7.912, 6.385], [5.627, 1.62, 7.804], [6.175, 0.134, 5.728], [4.113, 7.451, 12.184], [0.434, 5.36, 7.128], [0.163, 8.031, 6.435], [10.203, 8.523, 9.617], [0.284, 9.599, 10.674], [5.784, 5.55, 12.909], [1.261, 1.145, 11.801], [0.928, 6.899, 7.341], [2.892, 5.455, 8.918], [7.207, 5.324, 6.403], [4.684, 2.0, 11.115], [1.366, 5.234, 12.579], [2.282, 4.821, 11.297], [3.112, 7.645, 17.663], [9.064, 9.761, 17.201], [1.719, 0.373, 23.31], [10.463, 8.478, 25.32], [5.177, 3.22, 20.278], [3.454, 7.959, 19.943], [3.466, 1.79, 23.794], [1.686, 6.755, 19.699], [9.075, 1.67, 19.657], [6.967, 0.42, 25.265], [1.541, 1.662, 19.866], [10.464, 7.038, 23.797], [5.163, 9.184, 19.341], [8.717, 6.878, 19.773], [10.523, 8.102, 19.784], [5.214, 8.153, 23.506], [6.628, 0.603, 14.256], [1.848, 10.575, 21.179], [10.321, 0.385, 16.172], [5.215, 9.626, 24.895], [8.726, 5.624, 23.311], [3.465, 0.42, 25.266], [8.712, 8.15, 23.509], [5.229, 0.326, 21.046], [10.403, 9.631, 21.222], [10.31, 8.3, 17.827], [6.961, 8.479, 25.323], [5.215, 2.904, 23.503], [6.967, 5.669, 25.266], [5.216, 4.376, 24.894], [1.669, 5.479, 21.207], [3.63, 9.466, 21.364], [10.468, 5.669, 25.27], [3.466, 5.671, 25.268], [3.466, 8.48, 25.321], [8.726, 0.373, 23.311], [1.718, 5.623, 23.311], [10.468, 0.418, 25.268], [5.419, 10.613, 17.812], [3.385, 6.717, 21.649], [8.716, 2.901, 23.508], [10.428, 1.631, 21.692], [9.08, 4.051, 19.718], [9.922, 6.417, 14.289], [1.715, 8.151, 23.51], [7.967, 2.38, 16.051], [6.928, 7.969, 19.95], [3.464, 7.04, 23.796], [6.963, 7.04, 23.797], [1.716, 9.626, 24.896], [1.83, 9.241, 19.663], [6.991, 6.775, 21.66], [8.221, 5.801, 16.237], [5.22, 0.377, 23.31], [10.467, 3.229, 25.318], [8.716, 9.624, 24.896], [6.964, 3.23, 25.319], [1.718, 2.901, 23.506], [1.718, 4.375, 24.895], [8.596, 10.664, 21.069], [3.468, 3.229, 25.32], [3.472, 1.509, 21.673], [5.188, 5.164, 21.245], [6.965, 1.791, 23.795], [10.482, 6.77, 21.634], [6.876, 9.516, 21.316], [8.719, 4.375, 24.895], [7.172, 2.88, 19.794], [1.346, 3.976, 19.65], [8.724, 5.522, 21.228], [10.467, 1.788, 23.794], [5.217, 5.626, 23.309], [3.286, 4.195, 21.196], [7.124, 10.334, 16.905], [1.595, 6.898, 12.709], [6.804, 5.783, 17.233], [10.47, 2.91, 20.327], [4.615, 9.367, 16.313], [2.89, 8.64, 16.253], [3.563, 3.562, 18.332], [6.845, 7.456, 17.909], [5.154, 1.75, 16.639], [6.415, 8.456, 14.662], [7.058, 1.598, 21.644], [2.204, 10.237, 16.704], [5.174, 6.574, 19.82], [6.78, 4.308, 18.314], [1.926, 0.828, 14.344], [3.985, 1.095, 19.29], [7.074, 4.309, 21.28], [6.464, 1.02, 19.335], [8.552, 9.436, 19.358], [5.448, 5.808, 16.158], [10.47, 4.164, 21.709], [3.476, 7.855, 14.573], [10.143, 7.012, 15.85], [8.741, 8.401, 15.8], [3.293, 2.762, 19.782], [6.481, 1.914, 15.392], [2.511, 9.437, 12.688], [2.64, 4.564, 16.078]]}, "run_times": ["melt and quench of 2 cells with the learned potential PET-MAD, 64 runs (172 atoms): 2,215 to 5,011 s each on 4 vCPUs (AMD EPYC, Intel Xeon).", "r²SCAN relaxation, 128 runs (172 atoms): 112 to 2,247 s each on 16 vCPUs (AMD EPYC, Intel Xeon).", "HSE06 single point, 4 runs (172 atoms): 556 to 752 s each on 16 vCPUs (AMD EPYC, Intel Xeon)."]}